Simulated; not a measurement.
{"formula": "La10Se19", "space_group": "P4_2/n", "property": "point defect", "of": {"defect": "F on Se's site", "site": ["Se", "2a", 0.25, 0.25, 0.25]}, "method": {"name": "r²SCAN+rVV10 supercell at one k-point, searched from several starting structures in PBEsol, corrected for its size, and set against HSE06's band edges", "program": "VASP 6.6.1, with our DFT code for the band edges and the permittivity, and pydefect 0.10.1 for the correction"}, "notes": ["F₂ is taken as no richer than at 1000 K and 1 bar, and all else is at 0 K.", "Only the nearest neighbours are listed, so longer bonds may be left out."], "caution": "Some of these results are doubtful; see the notes after them.", "values": {"host_band_gap_eV": 1.05, "stable_charges": [1, 0], "further_charges_may_be_stable": true, "transition_levels": [{"charges": "+1/0", "above_valence_band_eV": null, "below_conduction_band_eV": null}], "formation_energy_with_fermi_level_at_valence_band_top_eV": {"+1": 0.4, "0": null, "-1": 2.5}, "formation_energy_with_fermi_level_in_mid_gap_eV": 0.92, "growth_for_these_energies": {"favours_the_defect": "most", "chemical_potentials_from_elements_at_0_K_eV": {"F": -4.51, "Se": -0.52}, "in_equilibrium_with": ["solid La₂Se₃ (structure by analogy)", "solid LaSeF from the Materials Project"]}, "unpaired_electrons": {"+1": 0, "0": 1}}, "structure": {"origin_choice": 2, "cell": {"a": 9.462, "c": 17.107}, "sites": [["La", "4e", 0.75, 0.25, 0.1153], ["La", "8g", 0.043, 0.1528, 0.3795], ["La", "8g", 0.0543, 0.1482, 0.8964], ["Se", "2a", 0.25, 0.25, 0.25], ["Se", "4e", 0.75, 0.25, 0.4341], ["Se", "8g", 0.028, 0.6786, 0.2504], ["Se", "8g", 0.0486, 0.1522, 0.0736], ["Se", "8g", 0.0525, 0.1488, 0.5631], ["Se", "8g", 0.0708, 0.6145, 0.7492]], "relaxed_in": "r²SCAN+rVV10", "starting_structure": "a calculated one from the Materials Project"}, "ground_state": {"method": "r²SCAN+rVV10", "program": "our DFT code", "energy_above_hull_meV_per_atom": 0, "magnetic_order": "none"}, "notes_on_the_results": {"notes": ["Charges from +1 to −1 were calculated, in a supercell of 58 atoms whose images lie 9.5 Å apart. There, at one mean-value k-point, away from Γ, VASP relaxed 13 defect structures with PBEsol, and then, with r²SCAN+rVV10, the best at each charge that the defect held. A relaxation stops, often at its first step in the second functional, once it is predicted to gain under 4 meV more in the first or 8 meV in the second, and that gain is counted. One that runs out of steps may have up to 50 meV left. The size correction (after Kumagai and Oba) uses a static permittivity of 16 to 29 by axis. Of three sites it is on the one that is lowest at a charge of +1, by 0.27 and 0.43 eV in PBEsol. Its other charges were started only there, and on another site its levels may differ. Of the six sites that Se has, only three were calculated.", "Aligned by the mean electrostatic potential, HSE06's valence-band top lies 0.20 eV below r²SCAN+rVV10's, and its conduction-band bottom 0.06 eV above r²SCAN+rVV10's, whose gap is 0.79 eV with the supercell's settings. Unless it is said below, a deep level stays put while those edges move, so its depth changes by that edge's shift.", "It isn't known whether the defect can turn negative.", "At a charge of +1, it has 2 La at 2.36 Å and 6 Se at 3.08 to 3.33 Å, where Se had 4 La at 3.10 Å and 8 Se at 3.29 to 3.69 Å (of which 2 La are now 3.94 Å away and 2 Se are now 4.44 Å away), and lies 0.9 Å off the site. At a charge of 0 the defect has the localised electron. It is shared by two Se that were already bonded, and hold 32% and 27% of its orbital. Their bond lengthens from 2.49 to 2.90 Å. The first Se's 4 bonds to La, of 3.12 to 3.31 Å, shorten by between 0.02 and 0.14 Å.", "At a charge of −1 it or the atoms near it can rearrange, but the best such structure that was found misses being stable by 0.17 eV where it comes nearest: it has 2 La at 2.29 to 2.38 Å and 6 Se at 3.04 to 3.43 Å, where Se had 4 La at 3.10 Å and 8 Se at 3.29 to 3.69 Å (of which 2 La are now 3.84 to 4.05 Å away and 2 Se are now 4.41 to 4.46 Å away), and lies 0.9 Å off the site.", "The following capture's numbers are only for information, and aren't settled, since the energy of one of its two charges isn't. At a charge of 0 the defect can capture a hole from the valence-band top, which frees 0.88 eV. The atoms then move, by 4.8 amu^½ Å in mass-weighted distance, and give 0.64 eV to phonons, so the emission peaks at 0.24 eV. Of that relaxation, 0.08 eV is the correction for the cell's size, mostly for the ions' polarisation beyond it. The motion and its forces are only those within the cell. By the forces that set off that motion, the phonons' mean energy is 15 meV, and so the Huang–Rhys factor is 44. That makes the band 0.23 eV wide at half its height in the cold, and 0.43 eV at 300 K. The two states' parabolas cross 0.02 eV up, which is the classical barrier to capture without light. Any error in HSE06's gap passes into these energies.", "Much of the conduction-band bottom lies on La, whose 4f levels r²SCAN+rVV10 misplaces, so the defect's levels are less sure than usual. At a charge of −1 the extra electrons spread widely from each of the search's usual starting structures that settled in PBEsol, whose conduction band lies too low. So four distorted starting structures were relaxed again at a k-point where that band lies 0.37 eV higher. The lowest structure that kept those electrons localised was relaxed in r²SCAN+rVV10 at the usual k-point, and kept them there too.", "At a charge of 0 the electron is loosely trapped. In our tests such ones came out up to 1.1 eV deeper than in HSE06, so that charge's energy and levels aren't settled.", "These numbers aren't settled, and are only for information. With the Fermi level at the valence-band top, the formation energy came out at 1.28 eV at a charge of 0. A localised carrier's energy is from an orbital of the distorted cell without it, and moves with its band edge from r²SCAN to HSE06. Counted from the valence-band top, the runs put the level (+1/0) at 0.88 eV.", "The remaining notes are on the crystal's structure and ground state.", "At its size, the gap in r²SCAN+rVV10 is typically 20 to 40% too narrow, by our tests, and can be under half the real one."], "on_the_method": {"known_error": "Twenty donors' levels were 0.15 eV from measured ones on average, but the seven deeper than 0.1 eV were 0.4 off and the worst 1.4; formation energies were 0.5 eV off for Schottky and Frenkel pairs, nearly all in halides, and a like calculation of neutral oxygen vacancies was 0.8 eV off."}}, "run_times": {"this_property": ["Our DFT code, r²SCAN single point, 2 runs (58 atoms): 16 s (8 k-points) and 30 s (36 k-points) on 16 vCPUs (AMD EPYC).", "Our DFT code, r²SCAN single point with band energies, 6 runs (58 atoms, 18 k-points): from 30 s (bands at 4 k-points) to 71 s (bands at 25 k-points) on 16 vCPUs, summing to 5.2 min.", "Our DFT code, HSE06 single point with band energies (58 atoms, 4 k-points, bands at 2 k-points): 34 min on 32 vCPUs (AMD EPYC).", "Our DFT code, r²SCAN DFPT Γ-point phonons, permittivity and Born charges with their ground state (58 atoms, 18 k-points, further k-points of its own for the field's response): 15 min on 16 vCPUs (AMD EPYC).", "pydefect, finite-size charge corrections, 16 runs: 2 to 6 s each on 4 vCPUs, summing to 44 s.", "Its runs, timed or not, include those on the perfect crystal, and any on an element, but not those behind its hull of competing phases."]}}